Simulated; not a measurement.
{"formula": "C14H14Br2N4Pb", "space_group": "P2/c", "property": "band gap", "method": {"name": "HSE06, without phonons or spin–orbit coupling, but for the values that name the coupling", "program": "dft", "known_error": "In our tests on 150 semiconductors to which it gave 1 to 4 eV, HSE06 missed the measured gap by 0.3 eV on average, and was up to about 1 eV too narrow in ionic ones."}, "notes": ["HSE06's band edges were sought on its k-mesh, at points where the ground state's bands lie at or near their edges, and where its own levels pointed to a narrower gap. So a place that symmetry doesn't fix is usually taken from those bands, and is only rough.", "The change that spin–orbit coupling makes to the gap is from HSE06 made self-consistent with it.", "In our tests on five halides of Tl or Pb, HSE06's gap with the coupling was 0.4 to 1.0 eV narrower than the measured one.", "Coordinates of k are in the reciprocal axes of the conventional cell."], "values": {"band_gap_eV": 2.93, "gap_type": "indirect", "valence_top_at": "near k = (0, 0.17, 0)", "conduction_bottom_at": "Γ", "least_direct_gap_eV": 2.96, "least_direct_gap_at": "near k = (0.52, 0.14, −0.06)", "band_gap_with_spin_orbit_eV": 2.88, "gap_type_with_spin_orbit": "indirect, but nearly direct", "least_direct_gap_with_spin_orbit_eV": 2.91}, "structure": {"cell": {"a": 15.198, "b": 4.114, "c": 16.477, "beta": 117.26}, "sites": [["Pb", "2e", 0, 0.1483, 0.25], ["C", "4g", 0.1302, 0.0537, 0.9847], ["C", "4g", 0.2045, 0.0971, 0.0731], ["C", "4g", 0.2341, 0.2295, 0.4441], ["C", "4g", 0.2982, 0.0321, 0.5978], ["C", "4g", 0.3124, 0.1982, 0.5304], ["C", "4g", 0.3584, 0.1725, 0.2616], ["C", "4g", 0.3786, -0.0055, 0.6914], ["N", "4g", 0.144, 0.1066, 0.421], ["N", "4g", 0.4634, 0.1143, 0.707], ["H", "4g", 0.0567, 0.1532, 0.9636], ["H", "4g", 0.1879, 0.2305, 0.1211], ["H", "4g", 0.2423, 0.3597, 0.3905], ["H", "4g", 0.294, 0.0633, 0.2641], ["H", "4g", 0.3839, 0.3024, 0.5465], ["H", "4g", 0.3403, 0.4286, 0.2444], ["H", "4g", 0.4227, -0.1572, 0.8283], ["Br", "4g", 0.1166, 0.3496, 0.7069]], "relaxed_in": "r²SCAN+rVV10", "starting_structure": "a measured one from the Crystallography Open Database"}, "ground_state": {"method": "r²SCAN+rVV10", "program": "dft", "energy_above_hull_meV_per_atom": 220, "band_gap_eV": 2.18, "band_gap_with_spin_orbit_eV": 2.14, "magnetic_order": "none"}, "notes_on_the_results": {"notes": ["At their nearest, the two edges' k-points lie 0.25 Å⁻¹ apart."]}, "run_times": {"this_property": ["HSE06 single point with band energies, 2 runs (70 atoms, 4 k-points): 23 s (bands at 2 k-points) and 28 s (bands at 8 k-points) on 32 vCPUs (AMD EPYC).", "HSE06+SOC single point with band energies (70 atoms, 4 k-points, bands at 2 k-points): 94 s on 32 vCPUs (AMD EPYC).", "Together these used 77 vCPU-minutes."]}}